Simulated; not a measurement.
{"formula": "Pt2GaSi", "space_group": "Pmmn", "property": "electric field gradients and quadrupole couplings", "method": {"name": "r²SCAN", "program": "dft", "known_error": "These runs use's own PAW data, which differ from the ground state's."}, "notes": ["The gradients are for atoms at rest. Vzz is the tensor's principal value of largest size. A coupling is the size of eQVzz/h, for the isotope's tabulated quadrupole moment Q (Stone, IAEA, INDC(NDS)-0833, 2021).", "Spin–orbit coupling is left out, which can move the gradients at and beside Pt. In our tests it moved some heavy elements' by next to nothing, and Bi's in Bi₂Se₃ by over half.", "We haven't compared a gradient at Pt with measurement, so the known error doesn't cover it."], "caution": "Some of these results are doubtful; see the notes after them.", "values": {"sites": {"Pt": {"Vzz_1e21_V_per_m2": -25.3, "asymmetry": 0.09, "Vzz_axis": "along b (towards a neighbouring Pt)"}, "Ga": {"Vzz_1e21_V_per_m2": 3.38, "asymmetry": 0.89, "isotope": "69Ga", "quadrupole_coupling_size_MHz": 14.0, "highest_NQR_line_MHz": 7.86}, "Si": {"Vzz_1e21_V_per_m2": -0.67, "asymmetry": 0.18}}}, "structure": {"origin_choice": 2, "cell": {"a": 3.718, "b": 5.375, "c": 6.535}, "sites": [["Pt", "4e", 0.25, 0.001, 0.2281], ["Ga", "2a", 0.25, 0.25, 0.5752], ["Si", "2b", 0.25, 0.75, 0.9119]], "relaxed_in": "r²SCAN", "starting_structure": "a calculated one from the Alexandria database"}, "ground_state": {"method": "r²SCAN", "program": "dft", "energy_above_hull_meV_per_atom": 62, "magnetic_order": "none"}, "notes_on_the_results": {"notes": ["By Löwdin's projections in the DFT code, Pt's d orbitals hold 8.95 electrons, and dxy + dx²−y² − (dxz + dyz)/2 − dz² is +0.13, with z along the axis of Vzz. These counts move charge from anions to cations, so they compare only between sites with like neighbours, and to about 0.03 electron. A positive imbalance makes Vzz more positive, but uneven p orbitals, which aren't counted, often outweigh it.", "The gradient at Pt is what is left of large parts that cancel.", "At Ga and Si, a coarser mesh of k-points may change the gradient by up to a quarter, or by 0.04 × 10²¹ V/m² where it is small.", "Where the asymmetry is near 1, Vzz's sign and axis say little.", "The remaining notes are on the crystal's structure and ground state.", "The crystal lies 62 meV per atom above another structure of this formula, one built by analogy with a form of Pt₂GeSi, in space group P2_1/m."]}, "run_times": {"this_property": ["r²SCAN single point with electric field gradients (8 atoms, 2,970 k-points): 2.0 min on 4 vCPUs (Intel Xeon).", "r²SCAN single point with electric field gradients on a coarser k-mesh as a check (8 atoms, 1,404 k-points): 50 s on 4 vCPUs (Intel Xeon).", "r²SCAN single point (8 atoms, 700 k-points): 20 s on 4 vCPUs (AMD EPYC).", "Together these used 13 vCPU-minutes."]}}